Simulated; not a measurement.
{"formula": "Sc3GaO6", "space_group": "R-3", "property": "spin–orbit splittings at the band edges", "method": {"name": "r²SCAN with spin–orbit coupling", "program": "dft", "known_error": "In our tests on 11 semiconductors with no atom heavier than tellurium, r²SCAN's split-off energies were typically 5% under the measured ones (in Carrier and Wei, arXiv:cond-mat/0403409), while its gaps are usually too narrow, and its spin splittings have had only one test against measurement (Sakano et al., arXiv:1205.3005)."}, "notes": ["The bands, and so the gap, were made self-consistent with spin–orbit coupling, with no atom moved.", "The crystal has an inversion, which with time reversal keeps every level twofold, so no band's spins are split.", "Coordinates of k are in the reciprocal axes of the conventional cell.", "The remaining notes are on the crystal's structure and ground state.", "The gap in r²SCAN is typically 20 to 30% too narrow, by our tests."], "caution": "The crystal's structure or ground state is in some doubt; see the notes after the results.", "values": {"r²SCAN_gap_without_the_coupling_eV": 4.96, "r²SCAN_gap_with_the_coupling_eV": 4.96, "valence_top_at": "zone-boundary point k = (0.5, 0.5, 0)", "conduction_bottom_at": "near k = (0, 0, 0.41)", "valence_spin_splitting_meV": 0, "valence_spin_splitting_coefficient_α_eV_Å": 0, "conduction_spin_splitting_meV": 0, "conduction_spin_splitting_coefficient_α_eV_Å": 0}, "structure": {"cell": {"a": 8.772, "c": 10.228}, "sites": [["Sc", "18f", 0.0421, 0.2674, 0.2057], ["Ga", "3a", 0, 0, 0], ["Ga", "3b", 0, 0, 0.5], ["O", "18f", 0.0253, 0.2076, 0.4006], ["O", "18f", 0.0272, 0.1867, 0.8791]], "relaxed_in": "r²SCAN", "starting_structure": "a calculated one from the Alexandria database"}, "ground_state": {"method": "r²SCAN", "program": "dft", "energy_above_hull_meV_per_atom": 11, "magnetic_order": "none"}, "notes_on_the_results": {"notes": ["Without the coupling, neither edge is a threefold level that lies clear of the other bands, so no split-off energy is given.", "The remaining notes are on the crystal's structure and ground state.", "Learned potentials relaxed some other structures of this formula and put them higher, and DFT didn't calculate them, so one may still be lower."]}, "run_times": {"this_property": ["r²SCAN+SOC single point with band energies (20 atoms, 54 k-points, with a search for the band edges): 3.5 min on 16 vCPUs (AMD EPYC)."]}}